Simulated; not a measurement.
{"formula": "Cs3Ce2ThTe6", "space_group": "C2/m", "property": "magnetic ground state among collinear orders", "method": {"name": "r²SCAN+rVV10", "program": "dft", "known_error": "On compounds of Ce, Yb and the actinides in our tests, it told rightly whether a magnet has a net moment or is an antiferromagnet in 29 of 41, and gave moments to 30 of 43 that have no magnetic order. Its competing phases and elements may have used any of our builds. Put on one zero, their energies agreed within 0.13 meV per atom in nine of ten, but about one magnetic run in fifty ended in another state."}, "notes": ["The moments are spins alone, and a site's is that within a sphere whose radius is about 0.4 of its atom's shortest bond.", "The values with spin–orbit coupling rest on a further run, with no atom moved and the spins started along c. All the others leave it out. A small change in Ce's spin doesn't show that the coupling matters little.", "r²SCAN leaves the 4f electron of trivalent Ce at the Fermi level, which can make an insulator a metal. A partly filled 4f shell has several states in r²SCAN, and a calculation can end in one that is up to 0.1 eV per atom above the lowest.", "r²SCAN+rVV10 can give a metal moments that are too large, or that the real one lacks, and can choose the wrong order.", "The moment on Ce is the spin alone, without the orbital moment, which opposes the spin and is usually larger."], "caution": "Some of these results are doubtful; see the notes after them.", "structure": {"cell": {"a": 8.049, "b": 13.929, "c": 9.291, "beta": 106.77}, "sites": [["Cs", "2a", 0, 0, 0], ["Cs", "4g", 0, 0.3305, 0], ["Ce", "4h", 0, 0.1663, 0.5], ["Th", "2d", 0, 0.5, 0.5], ["Te", "4i", 0.2411, 0, 0.7], ["Te", "8j", 0.229, 0.3368, 0.6985]], "relaxed_in": "r²SCAN+rVV10", "starting_structure": "a calculated one from the Alexandria database"}, "values": {"magnetic_order": "antiferromagnetic", "kind_of_order_is_decided_in_this_method": false, "net_moment_μB_per_formula_unit": 0.0, "site_moments_μB": {"Ce": [1.19, -1.19], "Th": [0.06, -0.06]}, "with_spin_orbit": {"sizes_of_spin_moments_μB": {"Ce": 1.17}}, "without_it_on_the_same_k_points": {"sizes_of_spin_moments_μB": {"Ce": 1.2}}, "list_of_orders": [{"order": "the ground state's order (spins opposed in none of the Ce–Ce pairs at 4.63 Å, none at 4.65 Å and all at 9.29 Å)", "energy_meV_per_magnetic_atom": -0.9}, {"order": "parallel spins", "energy_meV_per_magnetic_atom": 0}, {"order": "spins opposed in all of the Ce–Ce pairs at 4.63 Å, half at 4.65 Å and none at 9.29 Å", "energy_meV_per_magnetic_atom": 2.7}, {"order": "spins opposed in all of the Ce–Ce pairs at 4.63 Å, half at 4.65 Å and all at 9.29 Å", "energy_meV_per_magnetic_atom": 3.7}]}, "ground_state": {"method": "r²SCAN+rVV10", "program": "dft", "energy_above_hull_meV_per_atom": 6}, "notes_on_the_results": {"notes": ["By their coarse meshes of k-points, the list's energies can be several meV off.", "The magnetic order is undecided, since the lowest states are too close to rank with confidence. One of them has a net moment of 2.7 μB per formula unit, and the values are for another. Spins are parallel out to 8.05 Å, and opposed in 4/7 of the Ce–Ce pairs at 9.29 Å and in all at 10.39 Å. The spins form alternating (001) layers, 8.9 Å apart.", "This is the lowest state found from 13 collinear starts. The list's distances and energies, per Ce, are from rougher runs with fewer k-points, on the structure relaxed from parallel spins. With the full k-points, and relaxed only where that promised a gain, this state lies 3.4 meV per Ce below parallel spins. Relaxing this order promised next to no gain, so its structure is the one to which the parallel start relaxed. The list leaves out further states, from +4.7 up.", "The ground state's Fermi level lies about 0.3 eV above a gap of about 0.5 eV, with 2 electrons between them for every 24 atoms."]}}